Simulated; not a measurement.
{"material": "amorphous SiO₂/largely crystalline HfO₂ with an oxide layer of Ag, at 10.9×10¹⁴ cations/cm²", "family": "thinner and thicker dipole layers between amorphous silica and largely crystalline hafnia", "design": {"dopant": "Ag", "codopant": null, "share": 50, "cations": 12}, "added_cations_1e14_per_cm2": {"Ag": 10.88}, "method": "Learned potentials made this structure. NEP89 quenched the two films, and PET-MAD relaxed them, and then, with every mass set to 25 u, melted the middle of the stack at 5000 K, held it at 3200 K for 4.5 ps, cooled it to 1400 K in 9 ps and then to 100 K, and relaxed it. r²SCAN at 500 eV (PAW, Γ point, dipole correction) then relaxed it for up to 12 steps, towards 0.12 eV/Å. Atoms tagged 0 stayed where the potentials put them, and those tagged 2 moved as one body. The undoped stacks' and crystalline oxides' values were calculated beforehand in the DFT code, with the same PAW files. A threshold shift is the vacuum step of a blank, which is the same stack with a layer of HfO₂, less this stack's. The blank's layer has as many cations as this one. What HSE06 adds to the blank is taken from a blank with eight. No cell was tested for whether bonds still join the silica to the hafnia.", "check_against_measurements": "At this dose the method failed its check. With La, Al and Y, mean shifts from the blank were 0.37 V off, where predicting no shift gives 0.29, though the three came out in the measured order. From the stack with no layer, which wasn't the check's zero, they were 0.20 V off. The measured values were interpolated or scaled from other doses, and the other elements and quantities are unchecked at this one. No measured shift was compared for Ag.", "limits": "There is no silicon channel, gate metal or fixed charge, and the layer was put at the interface by hand. The potentials have no explicit long-range electrostatics. PET-MAD's energies favour large dipoles more than r²SCAN's do, so it probably exaggerates differences between layers. The slab's free faces can set its gap. The melt's height is fixed by an assumed volume for each oxide, which the added thickness mostly repeats.", "note": "This is one small glass. Its step scatters from glass to glass by 0.6 to 1.2 V, depending on the layer, so only the mean of many is a prediction. A state's shares are as the DFT code divides it among the atoms, and another division would give other shares.", "zero_of_the_shifts": "The blank only adds HfO₂ to HfO₂, which should shift nothing, yet its vacuum step lies 0.41 ± 0.05 V from that of the stack with no layer, for an unknown cause. So the zero of these shifts is unsure by about that much, and those from the blank were mostly more negative than the measured ones.", "threshold_shift_of_all_cells_V": {"mean": -1.134, "standard_error": 0.082, "cells": 111, "mean_from_the_stack_with_no_layer": -0.73}, "r2SCAN": {"vacuum_step_hafnia_less_silica_eV": 0.271, "slab_gap_eV": 0.393, "highest_filled_state_shares": {"O": 0.47, "Si": 0.01, "Hf": 0.02, "Ag": 0.5}, "lowest_empty_state_shares": {"O": 0.37, "Si": 0.01, "Hf": 0.02, "Ag": 0.61}, "threshold_shift_V": -1.328, "largest_force_left_eV_per_angstrom": 0.11, "dopants": {"Ag": {"effective_coordination_number": 2.37, "oxygen_bond_angstrom": 2.286, "share_of_its_oxygens_on_Si": 0.44, "share_of_its_oxygens_on_Hf": 0.56}}, "Si_O_Si_bridges": 46, "oxygens_on_one_Si": 4, "O_O_bonds": 0}, "structure_from_the_learned_potentials": {"cell_angstrom": [10.5, 10.5, 29.0], "elements": "O Si O O Si O O O Si O O O Si Si O O Si O O Si Si Si O O O O O O O Si Si O O Si O Si Si O Si O O O O O O O Si O O Si O Si O Si O Si O O O Si O O O Si O O Si Si O O O O O O Hf O O Hf O Hf O Hf O O Hf O O O O O O Hf O O Hf Hf O O Hf O Hf O O O O O O Hf Hf Hf O Hf O Hf Hf O Hf O O O O Hf O O O Hf Hf O O Hf O O O Hf O O Hf O O O Hf O O O Ag O Ag Ag Ag Ag Ag Ag O O Ag Ag Ag Ag O O Ag O", "tags": "111010011110011110000000011011011100110100001000111110100110100100001011222122221211212122112121111122112111112221121122112212211222121112221221111111111111111111", "positions_angstrom": [[0.806, 9.304, 11.737], [9.824, 9.986, 11.649], [5.988, 6.196, 8.868], [5.727, 4.44, 7.109], [3.837, 7.751, 11.611], [9.86, 3.636, 5.709], [4.069, 10.345, 7.448], [7.795, 7.816, 10.378], [1.004, 1.653, 11.502], [7.055, 4.055, 9.596], [4.82, 7.024, 12.624], [3.89, 1.062, 5.105], [5.192, 7.603, 5.893], [5.695, 2.164, 10.855], [0.892, 5.166, 10.128], [3.19, 5.764, 8.89], [1.623, 6.18, 9.067], [2.062, 2.992, 5.458], [9.553, 6.292, 5.867], [6.739, 4.906, 8.266], [4.602, 10.347, 5.902], [10.162, 10.208, 6.335], [0.714, 2.523, 7.645], [4.682, 3.587, 5.021], [3.867, 2.398, 7.364], [8.77, 9.115, 12.522], [2.389, 1.06, 12.05], [0.279, 1.008, 5.538], [8.968, 2.323, 9.063], [8.523, 8.694, 9.19], [3.622, 2.554, 5.744], [1.402, 7.686, 9.669], [5.03, 3.477, 11.562], [8.527, 7.616, 11.849], [6.201, 0.14, 6.07], [4.479, 6.776, 8.737], [1.013, 7.786, 11.24], [0.788, 1.402, 9.931], [4.22, 1.172, 8.39], [3.342, 0.614, 9.671], [7.399, 4.626, 5.133], [4.439, 8.884, 5.195], [8.222, 4.952, 7.58], [5.248, 6.187, 5.098], [5.48, 1.823, 9.24], [1.017, 6.368, 7.574], [5.783, 4.693, 5.516], [9.318, 7.638, 8.203], [10.047, 7.11, 11.436], [0.247, 4.566, 11.542], [3.624, 9.33, 11.822], [3.591, 0.316, 11.259], [10.131, 1.003, 12.151], [8.778, 4.847, 6.033], [5.04, 0.915, 11.664], [7.301, 9.563, 6.572], [8.658, 9.953, 5.794], [0.287, 5.202, 13.0], [2.324, 7.118, 11.938], [10.303, 7.266, 6.958], [7.318, 2.137, 11.152], [10.142, 0.188, 7.889], [4.367, 7.405, 7.263], [8.222, 3.129, 10.238], [7.586, 9.566, 8.175], [0.325, 8.695, 6.304], [10.347, 1.604, 8.656], [0.586, 2.57, 6.03], [9.232, 4.01, 11.152], [6.732, 8.081, 6.17], [9.329, 9.804, 10.102], [4.329, 7.704, 10.05], [8.725, 9.408, 21.965], [5.225, 6.686, 22.164], [1.726, 8.16, 23.55], [5.377, 5.218, 18.251], [3.467, 1.764, 23.974], [10.472, 0.323, 22.444], [5.218, 4.156, 21.967], [10.472, 5.572, 22.45], [10.449, 2.746, 20.228], [5.228, 8.159, 23.554], [3.517, 5.317, 20.194], [7.028, 2.789, 20.049], [6.973, 0.322, 22.451], [3.508, 7.988, 19.917], [6.971, 1.761, 23.979], [8.611, 5.285, 18.408], [10.475, 9.455, 23.917], [1.723, 6.685, 22.162], [10.276, 6.151, 16.368], [8.741, 3.9, 19.874], [1.722, 1.436, 22.158], [8.84, 0.044, 18.417], [8.719, 2.908, 23.555], [1.751, 9.114, 19.769], [3.464, 0.028, 20.292], [10.458, 8.031, 19.911], [7.039, 1.298, 18.525], [5.305, 2.52, 18.261], [1.72, 2.908, 23.551], [6.978, 9.455, 23.927], [8.834, 2.552, 18.21], [3.334, 5.883, 16.3], [3.475, 7.016, 23.974], [1.748, 7.724, 18.165], [3.466, 2.782, 19.976], [5.248, 3.874, 19.811], [10.491, 1.31, 18.791], [3.421, 6.503, 18.419], [10.472, 1.761, 23.975], [3.473, 5.572, 22.449], [8.724, 6.686, 22.163], [3.403, 1.359, 18.475], [1.7, 3.918, 19.835], [8.722, 1.439, 22.161], [10.489, 6.547, 18.403], [5.34, 7.762, 18.13], [3.477, 9.458, 23.925], [10.476, 7.013, 23.978], [1.578, 2.547, 18.301], [8.722, 9.13, 19.823], [5.23, 9.406, 21.969], [5.223, 1.435, 22.165], [6.941, 5.305, 20.367], [8.726, 8.159, 23.551], [6.972, 5.571, 22.452], [10.458, 5.314, 20.246], [6.935, 8.026, 20.182], [3.472, 0.322, 22.448], [6.963, 4.204, 23.928], [1.729, 9.407, 21.964], [1.675, 0.052, 18.367], [5.219, 2.91, 23.553], [6.954, 0.057, 20.231], [10.496, 0.026, 20.367], [5.176, 9.187, 19.81], [8.714, 4.158, 21.97], [6.977, 7.012, 23.979], [1.72, 4.157, 21.968], [6.964, 6.593, 18.779], [10.465, 4.204, 23.924], [3.468, 4.207, 23.925], [7.141, 0.831, 16.496], [8.884, 4.155, 16.438], [3.333, 1.724, 16.404], [8.951, 6.499, 14.781], [6.744, 9.22, 16.928], [6.244, 5.255, 12.143], [3.098, 4.258, 12.961], [5.266, 1.284, 15.909], [1.439, 5.57, 14.891], [7.831, 6.64, 12.891], [1.169, 3.22, 11.783], [3.257, 3.771, 16.163], [4.202, 6.382, 14.505], [6.072, 4.117, 16.277], [8.113, 4.045, 13.84], [8.562, 7.782, 18.199], [5.109, 0.029, 18.313], [5.519, 3.03, 13.841], [1.694, 5.254, 18.346]]}, "structure_after_r2SCAN": {"cell_angstrom": [10.5, 10.5, 29.0], "elements": "O Si O O Si O O O Si O O O Si Si O O Si O O Si Si Si O O O O O O O Si Si O O Si O Si Si O Si O O O O O O O Si O O Si O Si O Si O Si O O O Si O O O Si O O Si Si O O O O O O Hf O O Hf O Hf O Hf O O Hf O O O O O O Hf O O Hf Hf O O Hf O Hf O O O O O O Hf Hf Hf O Hf O Hf Hf O Hf O O O O Hf O O O Hf Hf O O Hf O O O Hf O O Hf O O O Hf O O O Ag O Ag Ag Ag Ag Ag Ag O O Ag Ag Ag Ag O O Ag O", "tags": "111010011110011110000000011011011100110100001000111110100110100100001011222122221211212122112121111122112111112221121122112212211222121112221221111111111111111111", "positions_angstrom": [[0.794, 9.294, 11.734], [9.792, 9.934, 11.657], [5.982, 6.182, 8.881], [5.727, 4.44, 7.109], [3.885, 7.814, 11.556], [9.86, 3.636, 5.709], [4.069, 10.345, 7.448], [7.757, 7.814, 10.327], [0.949, 1.626, 11.51], [7.041, 3.993, 9.542], [4.96, 7.142, 12.5], [3.89, 1.062, 5.105], [5.192, 7.603, 5.893], [5.695, 2.195, 10.721], [0.91, 5.122, 10.05], [3.204, 5.756, 8.898], [1.639, 6.184, 9.049], [2.062, 2.992, 5.458], [9.553, 6.292, 5.867], [6.739, 4.906, 8.266], [4.602, 10.347, 5.902], [10.162, 10.208, 6.335], [0.714, 2.523, 7.645], [4.682, 3.587, 5.021], [3.867, 2.398, 7.364], [8.733, 9.045, 12.504], [2.358, 1.08, 12.057], [0.279, 1.008, 5.538], [8.953, 2.289, 9.048], [8.518, 8.693, 9.181], [3.622, 2.554, 5.744], [1.416, 7.683, 9.653], [4.951, 3.552, 11.163], [8.496, 7.565, 11.777], [6.201, 0.14, 6.07], [4.479, 6.776, 8.737], [1.025, 7.781, 11.225], [0.768, 1.374, 9.936], [4.22, 1.172, 8.39], [3.323, 0.701, 9.674], [7.399, 4.626, 5.133], [4.439, 8.884, 5.195], [8.222, 4.952, 7.58], [5.248, 6.187, 5.098], [5.572, 1.692, 9.156], [1.017, 6.368, 7.574], [5.783, 4.693, 5.516], [9.318, 7.638, 8.203], [10.032, 7.133, 11.334], [0.239, 4.559, 11.45], [3.66, 9.391, 11.786], [3.569, 0.374, 11.255], [10.082, 0.963, 12.156], [8.778, 4.847, 6.033], [5.011, 1.027, 11.651], [7.301, 9.563, 6.572], [8.658, 9.953, 5.794], [0.326, 5.32, 12.83], [2.382, 7.159, 11.891], [10.303, 7.266, 6.958], [7.302, 2.161, 11.152], [10.142, 0.188, 7.889], [4.367, 7.405, 7.263], [8.224, 3.126, 10.205], [7.586, 9.566, 8.175], [0.325, 8.695, 6.304], [10.347, 1.604, 8.656], [0.586, 2.57, 6.03], [9.219, 4.031, 11.078], [6.732, 8.081, 6.17], [9.317, 9.798, 10.101], [4.315, 7.784, 9.977], [8.672, 8.616, 21.254], [5.173, 5.894, 21.453], [1.673, 7.368, 22.839], [5.329, 4.445, 17.598], [3.414, 0.972, 23.262], [10.419, -0.469, 21.732], [5.166, 3.364, 21.256], [10.419, 4.78, 21.74], [10.388, 1.968, 19.483], [5.175, 7.367, 22.843], [3.475, 4.517, 19.518], [7.003, 1.984, 19.3], [6.92, -0.47, 21.74], [3.416, 7.242, 19.303], [6.918, 0.969, 23.268], [8.545, 4.547, 17.734], [10.423, 8.663, 23.206], [1.67, 5.893, 21.451], [10.249, 5.251, 15.748], [8.682, 3.139, 19.176], [1.669, 0.644, 21.447], [8.796, -0.714, 17.698], [8.667, 2.116, 22.844], [1.672, 8.345, 19.083], [3.424, -0.738, 19.538], [10.365, 7.241, 19.232], [6.979, 0.497, 17.836], [5.26, 1.749, 17.55], [1.667, 2.115, 22.84], [6.926, 8.663, 23.216], [8.806, 1.798, 17.44], [3.384, 5.204, 15.773], [3.422, 6.224, 23.262], [1.678, 6.951, 17.513], [3.427, 1.994, 19.27], [5.203, 3.097, 19.14], [10.457, 0.539, 18.061], [3.399, 5.769, 17.832], [10.419, 0.969, 23.264], [3.42, 4.78, 21.738], [8.672, 5.894, 21.452], [3.344, 0.559, 17.811], [1.662, 3.124, 19.142], [8.669, 0.646, 21.45], [10.462, 5.746, 17.794], [5.213, 6.964, 17.553], [3.425, 8.666, 23.214], [10.424, 6.221, 23.267], [1.556, 1.768, 17.579], [8.667, 8.37, 19.139], [5.178, 8.614, 21.258], [5.17, 0.642, 21.454], [6.885, 4.513, 19.653], [8.674, 7.367, 22.84], [6.92, 4.779, 21.741], [10.409, 4.523, 19.541], [6.913, 7.258, 19.476], [3.42, -0.47, 21.737], [6.91, 3.412, 23.217], [1.676, 8.615, 21.253], [1.626, -0.731, 17.645], [5.167, 2.118, 22.842], [6.907, -0.729, 19.506], [10.443, -0.755, 19.631], [5.124, 8.408, 19.087], [8.661, 3.366, 21.259], [6.924, 6.22, 23.268], [1.667, 3.364, 21.257], [6.892, 5.841, 18.085], [10.412, 3.412, 23.213], [3.416, 3.415, 23.214], [7.186, 0.096, 15.722], [9.309, 3.261, 15.887], [3.305, 0.941, 15.688], [8.84, 5.757, 14.362], [7.689, 8.472, 15.872], [6.168, 5.118, 12.177], [3.224, 4.302, 12.439], [5.266, 0.517, 15.362], [1.664, 5.159, 14.463], [7.781, 6.511, 12.71], [1.085, 3.192, 11.764], [3.254, 3.043, 15.646], [4.312, 6.184, 14.226], [6.241, 3.253, 15.879], [7.783, 3.117, 13.593], [8.499, 7.048, 17.425], [5.128, -0.73, 17.557], [5.032, 2.508, 13.585], [1.646, 4.467, 17.669]]}, "run_times": ["melt and quench of 2 cells with the learned potential PET-MAD, 64 runs (162 atoms): 2,714 to 6,648 s each on 4 vCPUs (AMD EPYC, Intel Xeon).", "r²SCAN relaxation, 126 runs (162 atoms): 126 to 1,139 s each on 16 vCPUs (AMD EPYC, Intel Xeon).", "HSE06 single point, 3 runs (162 atoms): 479 to 527 s each on 16 vCPUs (AMD EPYC)."]}